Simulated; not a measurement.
{"formula": "Sr2LaTaN4", "space_group": "Pmn2_1", "property": "Raman spectrum", "method": {"name": "harmonic modes at Γ, from force constants, Born charges and Raman tensors by perturbation theory in r²SCAN, with Placzek's formula for a powder's areas at 532 nm and 300 K, off resonance", "program": "The DFT code, with our own scripts for the modes, their symmetries and their areas", "known_error": "In our tests on 40 insulators, half of 110 measured Raman lines were met within 1.4%, and nine in ten within 7%; the line of largest area was the one that is measured strongest in 8 of 10 crystals (whose spectra we took from memory), and no efficiency was set against a measured one."}, "notes": ["Strongest means of largest area. Widths aren't calculated, and a narrow line may stand taller.", "Only a few kinds of bond are examined in naming a mode's motion, so it may also stretch others.", "Polar modes are given at their transverse frequencies, with only the Raman area that is scattered within about 15 cm⁻¹ of those. Their longitudinal and oblique waves scatter at other frequencies, and are left out of the lines, the total and the shares.", "Stability away from Γ wasn't calculated.", "The values leave out spin–orbit coupling.", "The remaining notes are on the crystal's structure and ground state.", "The gap in r²SCAN is typically 20 to 30% too narrow, by our tests."], "caution": "Some of these results are doubtful; see the notes after them.", "values": {"lines_allowed_by_symmetry": 45, "strongest_line_cm-1": 388, "strongest_line_percent_of_area": 17, "strongest_line_efficiency_1e-9_per_cm_per_sr": 250, "total_efficiency_1e-9_per_cm_per_sr": 1500, "lines": [{"frequency_cm-1": 54, "symmetry": "A2", "area_percent_of_strongest": 30, "kinetic_energy_and_motion": "La 36%, Sr 26%, Ta 26%"}, {"frequency_cm-1": 91, "symmetry": "A2", "area_percent_of_strongest": "<1", "kinetic_energy_and_motion": "Sr 67%, La 17%"}, {"frequency_cm-1": 93, "symmetry": "A1", "area_percent_of_strongest": 8, "kinetic_energy_and_motion": "La 63%, Sr 18%"}, {"frequency_cm-1": 102, "symmetry": "B2", "area_percent_of_strongest": "<1", "kinetic_energy_and_motion": "La 53%, Ta 38%"}, {"frequency_cm-1": 107, "symmetry": "B1", "area_percent_of_strongest": "<1", "kinetic_energy_and_motion": "Sr 69%, La 20%"}, {"frequency_cm-1": 108, "symmetry": "A1", "area_percent_of_strongest": 8, "kinetic_energy_and_motion": "Ta 52%, Sr 31%; shifts TaN₄ groups"}, {"frequency_cm-1": 112, "symmetry": "B2", "area_percent_of_strongest": 4, "kinetic_energy_and_motion": "Sr 35%, Ta 33%, La 24%"}, {"frequency_cm-1": 117, "symmetry": "A2", "area_percent_of_strongest": 4, "kinetic_energy_and_motion": "Sr 76%, La 16%"}, {"frequency_cm-1": 133, "symmetry": "B1", "area_percent_of_strongest": "<1", "kinetic_energy_and_motion": "Sr 69%, La 25%"}, {"frequency_cm-1": 134, "symmetry": "A2", "area_percent_of_strongest": 6, "kinetic_energy_and_motion": "Sr 59%, Ta 27%"}, {"frequency_cm-1": 144, "symmetry": "A1", "area_percent_of_strongest": 26, "kinetic_energy_and_motion": "La 71%, Sr 20%"}, {"frequency_cm-1": 147, "symmetry": "B1", "area_percent_of_strongest": 3, "kinetic_energy_and_motion": "Sr 86%"}, {"frequency_cm-1": 150, "symmetry": "A1", "area_percent_of_strongest": 30, "kinetic_energy_and_motion": "Sr 55%, Ta 35%"}, {"frequency_cm-1": 155, "symmetry": "B2", "area_percent_of_strongest": 3, "kinetic_energy_and_motion": "La 54%, Sr 31%"}, {"frequency_cm-1": 168, "symmetry": "B2", "area_percent_of_strongest": 2, "kinetic_energy_and_motion": "Sr 82%"}, {"frequency_cm-1": 172, "symmetry": "A2", "area_percent_of_strongest": 20, "kinetic_energy_and_motion": "Sr 56%, Ta 20%, La 19%"}, {"frequency_cm-1": 172, "symmetry": "B1", "area_percent_of_strongest": 5, "kinetic_energy_and_motion": "Ta 40%, Sr 28%, La 22%"}, {"frequency_cm-1": 175, "symmetry": "B2", "area_percent_of_strongest": 4, "kinetic_energy_and_motion": "Ta 38%, Sr 38%, La 18%"}, {"frequency_cm-1": 182, "symmetry": "A1", "area_percent_of_strongest": 12, "kinetic_energy_and_motion": "Sr 75%, Ta 21%"}, {"frequency_cm-1": 196, "symmetry": "A1", "area_percent_of_strongest": 40, "kinetic_energy_and_motion": "Sr 65%, La 25%"}, {"frequency_cm-1": 200, "symmetry": "B2", "area_percent_of_strongest": 15, "kinetic_energy_and_motion": "Sr 75%"}, {"frequency_cm-1": 269, "symmetry": "A2", "area_percent_of_strongest": 10, "kinetic_energy_and_motion": "N 89%; turns TaN₄ groups"}, {"frequency_cm-1": 271, "symmetry": "B1", "area_percent_of_strongest": 1, "kinetic_energy_and_motion": "N 86%; turns TaN₄ groups"}, {"frequency_cm-1": 276, "symmetry": "B2", "area_percent_of_strongest": 9, "kinetic_energy_and_motion": "N 91%; turns TaN₄ groups"}, {"frequency_cm-1": 288, "symmetry": "A1", "area_percent_of_strongest": 45, "kinetic_energy_and_motion": "N 89%; turns TaN₄ groups"}, {"frequency_cm-1": 300, "symmetry": "A2", "area_percent_of_strongest": 15, "kinetic_energy_and_motion": "N 90%; turns TaN₄ groups"}, {"frequency_cm-1": 319, "symmetry": "B1", "area_percent_of_strongest": 2, "kinetic_energy_and_motion": "N 99%; turns TaN₄ groups"}, {"frequency_cm-1": 330, "symmetry": "A1", "area_percent_of_strongest": 23, "kinetic_energy_and_motion": "N 86%; bends TaN₄ groups"}, {"frequency_cm-1": 368, "symmetry": "B2", "area_percent_of_strongest": 8, "kinetic_energy_and_motion": "N 88%; bends TaN₄ groups"}, {"frequency_cm-1": 376, "symmetry": "B1", "area_percent_of_strongest": 18, "kinetic_energy_and_motion": "N 95%; bends TaN₄ groups"}, {"frequency_cm-1": 382, "symmetry": "A2", "area_percent_of_strongest": 48, "kinetic_energy_and_motion": "N 96%; bends TaN₄ groups"}, {"frequency_cm-1": 388, "symmetry": "A1", "area_percent_of_strongest": 100, "kinetic_energy_and_motion": "N 97%; bends TaN₄ groups"}, {"frequency_cm-1": 411, "symmetry": "B2", "area_percent_of_strongest": 7, "kinetic_energy_and_motion": "N 94%; bends TaN₄ groups"}, {"frequency_cm-1": 460, "symmetry": "B1", "area_percent_of_strongest": 11, "kinetic_energy_and_motion": "N 96%; bends TaN₄ groups"}, {"frequency_cm-1": 468, "symmetry": "A2", "area_percent_of_strongest": 10, "kinetic_energy_and_motion": "N 97%; bends TaN₄ groups"}, {"frequency_cm-1": 476, "symmetry": "B2", "area_percent_of_strongest": 17, "kinetic_energy_and_motion": "N 97%; bends TaN₄ groups"}, {"frequency_cm-1": 499, "symmetry": "A1", "area_percent_of_strongest": 6, "kinetic_energy_and_motion": "N 98%; bends TaN₄ groups"}, {"frequency_cm-1": 561, "symmetry": "B1", "area_percent_of_strongest": 1, "kinetic_energy_and_motion": "N 91%; stretches Ta–N antisymmetrically"}, {"frequency_cm-1": 582, "symmetry": "A1", "area_percent_of_strongest": 16, "kinetic_energy_and_motion": "N 90%; stretches Ta–N antisymmetrically"}, {"frequency_cm-1": 598, "symmetry": "A2", "area_percent_of_strongest": 18, "kinetic_energy_and_motion": "N 90%; stretches Ta–N antisymmetrically"}, {"frequency_cm-1": 615, "symmetry": "A1", "area_percent_of_strongest": 2, "kinetic_energy_and_motion": "N 93%; stretches Ta–N antisymmetrically"}, {"frequency_cm-1": 638, "symmetry": "B2", "area_percent_of_strongest": "<1", "kinetic_energy_and_motion": "N 92%; stretches Ta–N antisymmetrically"}, {"frequency_cm-1": 659, "symmetry": "B2", "area_percent_of_strongest": "<1", "kinetic_energy_and_motion": "N 94%; stretches Ta–N antisymmetrically"}, {"frequency_cm-1": 793, "symmetry": "A1", "area_percent_of_strongest": 3, "kinetic_energy_and_motion": "N 100%; stretches Ta–N symmetrically"}, {"frequency_cm-1": 793, "symmetry": "B2", "area_percent_of_strongest": 1, "kinetic_energy_and_motion": "N 99%; stretches Ta–N symmetrically"}], "optical_modes_by_where_symmetry_allows_them": {"Raman": "10A2", "Raman and infrared": "13A1 + 9B1 + 13B2"}, "mean_electronic_permittivity": 5.32}, "structure": {"cell": {"a": 7.745, "b": 7.073, "c": 5.701}, "sites": [["Sr", "4b", 0.2449, 0.167, 0], ["La", "2a", 0, 0.3609, 0.4941], ["Ta", "2a", 0, 0.6735, 0.9721], ["N", "2a", 0, 0.405, 0.0621], ["N", "2a", 0, 0.6662, 0.6345], ["N", "4b", 0.2183, 0.8053, 0.0495]], "relaxed_in": "r²SCAN", "starting_structure": "a calculated one from the Alexandria database"}, "ground_state": {"method": "r²SCAN", "program": "dft", "energy_above_hull_meV_per_atom": 18, "magnetic_order": "none"}, "notes_on_the_results": {"notes": ["In the vibration at 388 cm⁻¹, with the largest move of an atom taken as 0.1 Å, the first-order changes of length include −0.01 to +0.02 Å for Ta–N (1.93 to 1.98 Å long), −0.10 to +0.10 Å for La–N (2.30 to 2.50 Å long, and changing most at 2.30) and −0.05 to +0.07 Å for Sr–N (2.43 to 2.59 Å long, and changing most at 2.58).", "For the three strongest lines, the sites with at least 15% of the kinetic energy are: N3 (59%) and N2 (28%) in the A1 line at 388 cm⁻¹; N1 (59%) and N3 (33%) in the A2 line at 382 cm⁻¹; N1 (59%) and N3 (28%) in the A1 line at 288 cm⁻¹. An element's sites are numbered in the structure's order.", "With a least direct gap of only 2.15 eV in r²SCAN, the Raman strengths are rough, and in our test a gap of 1.2 eV gave ZnO the wrong strongest line. They grow fast as a gap narrows, so any error in the gap shows in them, and a laser of 2.33 eV that is near the real gap, or above it, gives other strengths, by resonance."]}, "run_times": {"this_property": ["r²SCAN DFPT Γ-point phonons, permittivity and Born charges with their ground state (16 atoms, 48 k-points, further k-points of its own for the field's response): 42 s on 16 vCPUs (AMD EPYC).", "r²SCAN DFPT Raman tensors and χ⁽²⁾ with their ground state (16 atoms, 48 k-points, further k-points of its own for the field's response): 2.7 min on 16 vCPUs (AMD EPYC).", "Together these used 55 vCPU-minutes."]}}